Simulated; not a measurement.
{"formula": "BaTiO3", "space_group": "P4mm", "property": "a dopant's or impurity's charge states, levels and formation energy", "of": {"defect": "Cd on Ti's site"}, "series": ["Guests on Ti's site in BaTiO3 (P4mm)", "Cd on Ti's site in different crystals"], "results": {"r²SCAN": {"method": {"name": "r²SCAN supercell at one k-point, searched from several starting structures in PBEsol, corrected for its size, and set against HSE06's band edges, with the energies of the states that are stable or nearly so from a larger supercell of 130 atoms", "program": "VASP 6.6.1 for the supercells and the alignment of the band edges, and our DFT code for the host's permittivities, gap in HSE06 and competing phases, with our own scripts for the search, the relaxations and the size correction", "known_error": "As it's run here, against 16 measured levels of s and p elements on a site (12 in Si or Ge), this method was 0.09 eV off on average, or 7% of the gap (34% at worst), where guessing mid-gap is 31% off. That passed our mark. It gave no value for 2 more. The tests of the method as it's run here weren't blind: the calculation, and our rules for which values count, were refined after results on those cases had been seen, though nothing was fitted to them. Formation energies were checked only for 8 interstitial 3d metals in Si, and were 0.43 eV (16%) from measured ones on average, and mostly too low.", "formation_energies": "They are VASP's, all lowered by 0.06 eV, which is our DFT code's difference from it on single points at a charge of −2, each with its own elements. That is because VASP's PAW files here are lighter. At a charge of 0 the shifted energy still lies about 0.13 eV above our DFT code's."}, "values": {"host_band_gap_in_HSE06_eV": 3.31, "stable_charges": [0, -2], "further_charges_may_be_stable": true, "transition_levels": [{"charges": "0/-2", "above_valence_band_eV": 0.42, "below_conduction_band_eV": 2.88}], "formation_energy_with_fermi_level_at_valence_band_top_eV": {"0": 2.57, "-2": 3.42}, "formation_energy_with_fermi_level_in_mid_gap_eV": 0.11, "growth_for_these_energies": {"favours_the_defect": "most", "chemical_potentials_from_elements_at_0_K_eV": {"Cd": -1.42, "Ti": -8.88}, "in_equilibrium_with": ["O₂ gas at 1000 K and 1 bar", "solid CdO from the Materials Project", "solid Ba₂TiO₄ from the Materials Project"]}}, "bader_charges": {"method": "Bader's partition of r²SCAN's density in our DFT code, on VASP's structures and spins, in units of e. They are usually much smaller than formal charges.", "by_the_cell's_charge": {"0": {"guest": 1.32, "atom_that_it_replaces": 2.3, "nearest_neighbours": [{"element": "O", "count": 6, "mean_charge": -1.17, "in_the_perfect_crystal": -1.29}]}, "−2": {"guest": 1.32, "atom_that_it_replaces": 2.3, "nearest_neighbours": [{"element": "O", "count": 6, "mean_charge": -1.27, "in_the_perfect_crystal": -1.29}]}}}, "second_code": {"method": "Our DFT code repeated the stable states in r²SCAN as single points on VASP's structures and spins, with its own PAW files and its own energies of the elements. It then searched each for a lower electronic state, with the spin free and the atoms held. The structures, the band edges, any change in a larger supercell and any hydrogen-like estimate are taken from the first calculation, so those aren't checked.", "levels_above_valence_band": {"(0/−2)": {"VASP_eV": 0.42, "dft_eV": 0.49, "difference_as_percent_of_the_gap": 2.0}}, "formation_energy_from_the_elements_in_mid_gap": {"VASP_eV": 7.63, "dft_eV": 7.58, "difference_as_percent": -0.7}, "search_by_charge": {"0": "It found no state more than 0.05 eV lower.", "−2": "It found no state more than 0.05 eV lower."}}}, "HSE06": {"method": {"name": "HSE06 supercell at one k-point, with the atoms relaxed from where r²SCAN left them after a search in PBEsol, and corrected for its size, with r²SCAN's changes of energy in a larger supercell of 130 atoms", "program": "Our DFT code, after the semilocal runs in VASP 6.6.1, with our own scripts for the search, the relaxations and the size correction", "known_error": "As it's run here, against 18 measured levels of s and p elements on a site (13 in Si or Ge), this method was 0.08 eV off on average, or 9% of the gap (36% at worst), and mostly too high, where guessing mid-gap is 32% off. That passed our mark. The tests of the method as it's run here weren't blind: the calculation, and our rules for which values count, were refined after results on those cases had been seen, though nothing was fitted to them."}, "values": {"host_band_gap_eV": 3.35, "stable_charges": [0, -2], "further_charges_may_be_stable": true, "transition_levels": [{"charges": "0/-2", "above_valence_band_eV": 0.55, "below_conduction_band_eV": 2.79}]}}, "DD-RSH-CAM": {"method": {"name": "DD-RSH-CAM supercell at one k-point, with the atoms relaxed from where r²SCAN left them after a search in PBEsol, and corrected for its size, with r²SCAN's changes of energy in a larger supercell of 130 atoms", "program": "Our DFT code, after the semilocal runs in VASP 6.6.1, with our own scripts for the search, the relaxations and the size correction", "known_error": "As it's run here, against 16 measured levels of s and p elements on a site (13 in Si or Ge), this method was 0.10 eV off on average, or 10% of the gap (42% at worst), and mostly too high, where guessing mid-gap is 31% off. That passed our mark. It gave no value for 2 more. The tests of the method as it's run here weren't blind: the calculation, and our rules for which values count, were refined after results on those cases had been seen, though nothing was fitted to them."}, "values": {"host_band_gap_eV": 4.31, "stable_charges": [0, -2], "further_charges_may_be_stable": true, "transition_levels": [{"charges": "0/-2", "rests_on": "a bond between the host's own O atoms, which the guest hardly binds or doesn't bind, in the structure that was found", "above_valence_band_eV": 1.11, "below_conduction_band_eV": 3.2}]}}}, "formation_energy_from_the_elements_in_mid_gap": {"about": "The guest comes from its element at 0 K, and any atom that it replaces returns to its own, so no compound limits their chemical potentials. The Fermi level is in the middle of HSE06's gap, and each method has its own lowest charge there. The elements have r²SCAN's structures and magnetic orders in each method, but for weak moments and moves worth under 0.05 eV, and any change that r²SCAN found in a larger supercell is added in each. Unless it's noted otherwise, the r²SCAN and rev-vdW-DF2 values are VASP's, shifted by our DFT code's difference from it on single points in r²SCAN. The HSE06 value comes from the same code and supercells as its levels, with no dispersion forces. The rev-vdW-DF2 value comes from single points in VASP on r²SCAN's structures and spins, at each charge within 0.5 eV of the lowest in r²SCAN. HSE06's and rev-vdW-DF2's formation energies haven't been checked against measurements. HSE06's value rests on elemental Ti, and a hybrid is poorly suited to a metal with partly filled d bands.", "r²SCAN": {"program": "VASP, shifted towards our DFT code", "charge": -2, "energy_eV": 7.58}, "HSE06": {"program": "our DFT code", "charge": -2, "energy_eV": 7.53, "by_charge_with_fermi_level_at_valence_band_top_eV": {"0": 9.77, "−2": 10.88}}, "rev-vdW-DF2": {"program": "VASP, shifted towards our DFT code", "charge": -2, "energy_eV": 7.46}, "agreement": {"on_the_sign": "they agree", "spread_eV": 0.12, "spread_as_percent_of_the_mean_size": 2}}, "explaining_quantities": {"about": "These are for the first supercell, and the charges that came out stable, except those whose energy is only an estimate. Each functional relaxes from the last one's structure, and stops once it's predicted to gain under 8 meV more (16 in r²SCAN, after its first step), so distances may be a few hundredths of an Å off its own minimum, or still the last one's. One k-point can split bonds that should be equal, by as much as 6% for a soft centre in a narrow gap, and so a splitting of that size doesn't show a real distortion. A guest's move off its site may be false too. Orbitals are Kohn–Sham ones at the supercell's one k-point, which misses the band edges, and count from that functional's own valence-band top with no correction for the cell's charge, so they aren't transition levels. The nearest atoms needn't all be bonded.", "host_band_edges_on_r²SCAN's_structure_with_the_mean_potentials_aligned": {"r²SCAN": {"valence_band_top_eV": 0.0, "conduction_band_bottom_eV": 2.18}, "HSE06": {"valence_band_top_eV": -0.72, "conduction_band_bottom_eV": 2.58}}, "r²SCAN": {"moments_and_shares": "within VASP's atomic spheres", "nearest_atoms_of_the_replaced_atom_Å": {"O": [1.85, 1.99, 1.99, 1.99, 2.0, 2.27]}, "by_charge": {"0": {"nearest_atoms_Å": {"O": [2.21, 2.24, 2.27, 2.49]}, "guest_off_its_site_Å": 0.1, "largest_move_of_a_host_atom_Å": 0.88, "the_cell's_moment_μB": 0, "highest_filled_orbital": {"eV": -0.22, "percent_on_the_guest": 0}, "lowest_empty_orbital": {"eV": 2.61, "percent_on_the_guest": 4}}, "-2": {"no_atom_moved_in_this_functional": true, "nearest_atoms_Å": {"O": [2.18, 2.18, 2.19, 2.19, 2.23, 2.31]}, "guest_off_its_site_Å": 0.07, "largest_move_of_a_host_atom_Å": 0.32, "the_cell's_moment_μB": 0, "highest_filled_orbital": {"eV": -0.29, "percent_on_the_guest": 0}, "lowest_empty_orbital": {"eV": 2.7, "percent_on_the_guest": 0}}}}, "HSE06": {"moments_and_shares": "Hirshfeld's and Voronoi's, in our DFT code", "nearest_atoms_of_the_replaced_atom_Å": {"O": [1.8, 1.98, 1.99, 2.0, 2.0]}, "by_charge": {"0": {"nearest_atoms_Å": {"O": [2.16, 2.2, 2.24, 2.29, 2.54]}, "guest_off_its_site_Å": 0.08, "largest_move_of_a_host_atom_Å": 0.89, "the_cell's_moment_μB": 0, "highest_filled_orbital": {"eV": -0.24, "percent_on_the_guest": 0}, "lowest_empty_orbital": {"eV": 3.94, "percent_on_the_guest": 0}}, "-2": {"nearest_atoms_Å": {"O": [2.19, 2.19, 2.19, 2.2, 2.23, 2.32]}, "guest_off_its_site_Å": 0.09, "largest_move_of_a_host_atom_Å": 0.34, "the_cell's_moment_μB": 0, "highest_filled_orbital": {"eV": -0.32, "percent_on_the_guest": 0}, "lowest_empty_orbital": {"eV": 3.9, "percent_on_the_guest": 0}}}}, "DD-RSH-CAM": {"moments_and_shares": "Hirshfeld's and Voronoi's, in our DFT code", "nearest_atoms_of_the_replaced_atom_Å": {"O": [1.78, 1.98, 1.99, 2.0, 2.01]}, "by_charge": {"0": {"nearest_atoms_Å": {"O": [2.16, 2.17, 2.19, 2.25, 2.3, 2.55]}, "guest_off_its_site_Å": 0.08, "largest_move_of_a_host_atom_Å": 0.85, "the_cell's_moment_μB": 0, "highest_filled_orbital": {"eV": -0.24, "percent_on_the_guest": 0}, "lowest_empty_orbital": {"eV": 4.93, "percent_on_the_guest": 0}}, "-2": {"nearest_atoms_Å": {"O": [2.2, 2.21, 2.21, 2.21, 2.24, 2.33]}, "guest_off_its_site_Å": 0.08, "largest_move_of_a_host_atom_Å": 0.37, "the_cell's_moment_μB": 0, "highest_filled_orbital": {"eV": -0.33, "percent_on_the_guest": 0}, "lowest_empty_orbital": {"eV": 4.89, "percent_on_the_guest": 0}}}}}, "structure": {"host": {"relaxed_in": "r²SCAN", "relaxed_by": "our DFT code", "cell": {"a": 3.972, "c": 4.113}, "sites": [["Ba", "1a", 0, 0, 0], ["Ti", "1b", 0.5, 0.5, 0.4818], ["O", "1b", 0.5, 0.5, 0.0394], ["O", "2c", 0.5, 0, 0.5223]], "starting_structure": "a measured one from the Crystallography Open Database"}, "defect_in_r²SCAN": {"supercell_vectors_Å": [[-3.972, -7.944, -4.113], [3.972, -7.944, 4.113], [-7.944, 3.972, 4.113]], "the_16_nearest_atoms_from_the_guest_by_charge_Å": {"0": [["O", 2.15, 0.0, 0.1], ["O", -2.15, 0.03, 0.08], ["O", 0.02, -2.21, 0.08], ["O", 0.01, -0.06, -2.24], ["O", -0.01, 0.01, 2.27], ["O", 0.01, 2.4, -0.67], ["Ba", -1.95, -2.0, -1.98], ["Ba", 2.01, 1.93, 2.1], ["Ba", -1.95, -2.04, 2.04], ["Ba", 1.97, -2.03, -2.06], ["Ba", 1.97, -2.04, 2.06], ["Ba", -2.02, 1.93, 2.12], ["Ba", -2.08, 1.88, -2.12], ["Ba", 2.1, 1.87, -2.13], ["O", 0.02, 3.56, -1.67], ["Ti", 3.98, -0.07, -0.04]], "-2": [["O", 2.18, -0.01, 0.09], ["O", -2.18, 0.01, 0.11], ["O", 0.0, -2.18, 0.09], ["O", 0.02, 2.18, 0.11], ["O", 0.01, 0.0, -2.23], ["O", -0.01, -0.01, 2.31], ["Ba", 1.96, 1.97, -2.05], ["Ba", -1.97, -1.97, -2.04], ["Ba", 1.96, -1.98, -2.05], ["Ba", -1.97, 1.97, -2.05], ["Ba", 1.98, -1.98, 2.05], ["Ba", 1.98, 1.98, 2.05], ["Ba", -1.97, 1.99, 2.06], ["Ba", -2.0, -2.0, 2.06], ["Ti", -4.0, 0.0, -0.07], ["Ti", 4.0, -0.01, -0.09]]}}}, "notes": {"on all the methods": ["By its imaginary polar vibration the perfect crystal would distort at 0 K, and these numbers are for the undistorted form.", "Charges from 0 to −2 were calculated, in a supercell of 60 atoms whose images lie 9.8 Å apart. There, at one mean-value k-point, away from Γ, VASP relaxed 25 defect structures with PBEsol, and then, with r²SCAN, the best at each charge that the defect held. A relaxation stops, often at its first step in the second functional, once it is predicted to gain under 4 meV more in the first or 8 meV in the second (16 after its first step), and that gain is counted. One that runs out of steps may have up to 50 meV left. The size correction (after Kumagai and Oba) uses a static permittivity taken as 21 to over 200 by axis. In our DFT code's perturbation theory with r²SCAN a polar vibration is imaginary, at 130i cm⁻¹, so the crystal has no static permittivity of its own, and that vibration is taken as real and very soft. Of the structures in PBEsol, 4 began from random distortions, at a charge of −2. Where PBEsol left other forms near the best there, the lowest few were relaxed in r²SCAN too. Last, at 0, seven in PBEsol began with two of the host's O atoms joined, which led to a lower state at a charge of 0. That stage, with its finds carried to nearby charges, lowered the first supercell's own state by 1.29 eV at 0.", "No run was made at a positive charge, since the search stops where PBEsol shows no level of the defect's own for more holes, so such a state isn't ruled out.", "This Cd has no valence electron left to give once the defect's charge is −2, so at 0 the further holes are on the host's atoms.", "Only the nearest neighbours are listed, so longer bonds may be left out.", "Every value leaves out spin–orbit coupling, which in r²SCAN hardly changes the host's gap.", "The host was relaxed with its symmetry kept. On a coarser k-mesh that both codes took, VASP's gap with the supercell's PAW files differs from our DFT code's in HSE06 by −0.095 eV (−2.9%), and in DD-RSH-CAM by −0.104 eV (−2.4%). The conduction-band bottom is set by our DFT code's gap, so depths below it from VASP's cells would change by as much against VASP's own.", "DD-RSH-CAM's share of exact exchange comes from the electronic permittivity in r²SCAN, and wasn't made self-consistent. Fitted to the screening in the random-phase approximation on r²SCAN's bands, its inverse range is 1.45 Å⁻¹.", "The search can still miss a lower structure. In 91 settled defects of a random sample, twelve further random starting structures at each charge that they held lowered the least energy at some Fermi level by over 0.1 eV in 11, in r²SCAN's first supercell. The median of those falls was 0.4 eV (17% of the gap), and the largest 1.9 eV. Counting unstable charges too, 27 of 424 states fell by over 0.1 eV. This record's values include no such further random structures.", "To scale any error here, 0.1 eV is 3% of this crystal's gap in HSE06. The tests and other runs of ours that the methods' notes cite mostly used earlier builds of the programs."], "on r²SCAN": ["Aligned by the mean electrostatic potential, HSE06's valence-band top lies 0.73 eV below r²SCAN's, and its conduction-band bottom 0.40 eV above r²SCAN's, whose gap is 2.18 eV with the supercell's settings. Unless it is said below, a deep level stays put while those edges move, so its depth changes by that edge's shift.", "With r²SCAN, VASP also relaxed the states that are stable or nearly so in a larger supercell, of 130 atoms whose images lie 12.6 Å apart, and corrected them likewise. That changed their energies by +0.06 eV at 0, 0.00 eV at −1 with the hole trapped and +0.06 eV at −2. The results include those changes, while the structures and the relaxation that follows a capture are the first cell's. Any other charge takes the change of the nearest one that was repeated without a trapped carrier. Counting from the valence-band top, the first cell alone gave (0/−2) at 0.42 eV.", "The level (0/−2) takes more than one electron at once, but there the charge −1 lies 0.01 eV higher with its hole self-trapped (and its self-interaction taken out), so near that a negative U isn't shown.", "At a charge of −2, it has 6 O at 2.18 to 2.31 Å, where Ti had 6 O at 1.82 to 2.29 Å.", "The following capture's numbers are only for information, and aren't settled, since one of its two states is never stable. At a charge of −1 the defect can capture an electron from the conduction-band bottom, which frees 2.90 eV. The atoms then move, by 1.9 amu^½ Å in mass-weighted distance, and give 0.94 eV to phonons, so the emission peaks at 1.95 eV. Of that relaxation, 0.30 eV is the correction for the cell's size, mostly for the ions' polarisation beyond it. The motion and its forces are only those within the cell. By the forces that set off that motion, the phonons' mean energy is 57 meV, and so the Huang–Rhys factor is 16. That makes the band 0.55 eV wide at half its height in the cold, and 0.61 eV at 300 K. The two states' parabolas cross 1.0 eV up, which is the classical barrier to capture without light. Any error in HSE06's gap passes into these energies. This capture is at the level (−1/−2), 0.41 eV above the valence-band top and 2.90 eV below the conduction-band bottom. That isn't among the levels above, since the state at a charge of −1 misses being stable by 0.01 eV where it comes nearest. In that state the hole traps itself. It is shared by two O, which close from 2.71 to 2.46 Å and hold 48% and 25% of its orbital.", "With the Fermi level at the valence-band top, the formation energy is 3.01 eV at a charge of −1. By these runs that charge is never stable.", "O₂ is taken as no richer than at 1000 K and 1 bar, and all else is at 0 K. With the Fermi level less than 1.60 eV below the conduction-band bottom its energy is below zero, so it would form until it had pushed the Fermi level back.", "The level (0/−2) lies inside r²SCAN's own valence band, and would leave the gap if it moved with that edge to HSE06's. In such a compound of Ti, HSE06's gap may be too wide as well as too narrow, and the levels' depths err with it. The edges' error also passes into the formation energies of charged states, and of those with a shallow or localised carrier.", "The chemical potentials rest on energies at 0 K in r²SCAN, by our DFT code, of the elements, the host and any competing phases, each relaxed within its symmetry and searched for lower magnetic states in small cells. Those phases were picked from lists of known and predicted crystals by earlier calculations and learned potentials' estimates, so one may have been missed. Unmeasured cells that seem to be only the host with a little of the guest weren't counted.", "Between the charges 0 and −2 this Cd's Bader charge changes by only 0.01 e, so the carriers that make that difference probably lie mostly on the host's atoms."], "on HSE06": ["Our DFT code then relaxed the perfect cell and three of the defect's structures in HSE06, on the same lattice. The perfect cell's atoms moved by up to 0.03 Å, which gained 0.16 eV, and the defect's structures were given the same moves beforehand. The valence-band top and the gap of 3.35 eV are HSE06's by our DFT code for the crystal's own cell, whose atoms were relaxed likewise, but on a k-mesh and with its symmetry kept. That widened the gap by 0.04 eV.", "At each structure's end our DFT code searched for a lower electronic state, with the net spin free. The atoms were held in that search, so it can miss a state that is lower only once they have moved. For the states that count it found none more than 0.03 eV lower.", "With r²SCAN, VASP also relaxed the states that are stable or nearly so in a larger supercell, of 130 atoms whose images lie 12.6 Å apart, and corrected them likewise. That changed their energies by +0.06 eV at 0, 0.00 eV at −1 and +0.06 eV at −2. HSE06 wasn't run in that cell, and its energies at those charges are given the same changes. Any other charge takes the change of the nearest one that was repeated without a trapped carrier. Where its own hole is spread and not trapped, that state takes the change of the one without it.", "As the Fermi level rises through the gap, the defect's charge goes from 0 to −2. (0/−2) lies 0.55 eV above the valence-band top and 2.79 eV below the conduction-band bottom. It takes more than one electron at once (negative U), and there the charge −1 lies 0.23 eV higher. No positive state was found to be stable in the gap.", "Counting from the valence-band top, the study from r²SCAN's energies, in HSE06's gap of 3.31 eV on r²SCAN's structure, has (0/−2) at 0.42 eV.", "At a charge of −2, it has 6 O at 2.19 to 2.32 Å, where Ti had 6 O at 1.77 to 2.34 Å.", "The defect's own relaxation in HSE06 gained 0.19 eV at 0, 0.08 eV at −1 and 0.05 eV at −2.", "The following capture's numbers are only for information, and aren't settled, since one of its two states isn't counted as stable. At a charge of 0 the defect can capture an electron from the conduction-band bottom, which frees 2.56 eV. Its luminescence isn't settled, since with the atoms held the charge of −1 didn't stay on the defect, so these numbers are only for information. The atoms then move, by 6.5 amu^½ Å in mass-weighted distance, and give 3.05 eV to phonons, which is more than that, so it gives off no light. Of that relaxation, 0.17 eV is the correction for the cell's size, mostly for the ions' polarisation beyond it. The motion and its forces are only those within the cell. By the forces that set off that motion, the phonons' mean energy is 10 meV, and so the Huang–Rhys factor is 314. The two states' parabolas cross 0.02 eV up, which is the classical barrier to capture without light. Any error in HSE06's gap passes into these energies. This capture is at the level (0/−1), 0.79 eV above the valence-band top and 2.56 eV below the conduction-band bottom. That isn't among the levels above, since the state at a charge of −1 misses being stable by 0.23 eV where it comes nearest. In that state, with one unpaired electron and 82% of the atoms' spin on two O, it has 6 O at 2.19 to 2.31 Å, where Ti had 6 O at 1.77 to 2.34 Å.", "In such a compound of Ti, HSE06's gap may be too wide as well as too narrow, and the levels' depths err with it."], "on DD-RSH-CAM": ["Our DFT code then relaxed the perfect cell and three of the defect's structures in DD-RSH-CAM, on the same lattice. The perfect cell's atoms moved by up to 0.04 Å, which gained 0.24 eV, and the defect's structures were given the same moves beforehand. The valence-band top and the gap of 4.31 eV are DD-RSH-CAM's by our DFT code for the crystal's own cell, whose atoms were relaxed likewise, but on a k-mesh and with its symmetry kept. That widened the gap by 0.05 eV. DD-RSH-CAM's share of exact exchange falls from 100% at short range to 18% at long range, which is the inverse of the crystal's electronic permittivity, and is half way between at 0.3 Å. Where a band edge is made of d levels whose shell isn't full, DD-RSH-CAM's gap can be far too wide: by 1 to 3 eV in the monoxides from MnO to NiO (Liu et al., 2020, J. Phys.: Condens. Matter 32, 015502). In our tests it is 0.7 eV too wide in TiO₂, whose shell is empty, and in LiCoO₂, whose cobalt has no moment, it is 6.5 eV where HSE06 gives 4.2.", "At each structure's end our DFT code searched for a lower electronic state, with the net spin free. The atoms were held in that search, so it can miss a state that is lower only once they have moved. For the states that count it found none more than 0.03 eV lower.", "With r²SCAN, VASP also relaxed the states that are stable or nearly so in a larger supercell, of 130 atoms whose images lie 12.6 Å apart, and corrected them likewise. That changed their energies by +0.06 eV at 0, 0.00 eV at −1 and +0.06 eV at −2. DD-RSH-CAM wasn't run in that cell, and its energies at those charges are given the same changes. Any other charge takes the change of the nearest one that was repeated without a trapped carrier. Where its own hole is spread and not trapped, that state takes the change of the one without it.", "As the Fermi level rises through the gap, the defect's charge goes from 0 to −2. (0/−2) lies 1.11 eV above the valence-band top and 3.20 eV below the conduction-band bottom. It takes more than one electron at once, but there the charge −1 lies 0.10 eV higher, so near that a negative U isn't shown. No positive state was found to be stable in the gap.", "Counting from the valence-band top, the study from r²SCAN's energies, in HSE06's gap of 3.3 eV, has (0/−2) at 0.42 eV. That puts (0/−2) 2.88 eV below HSE06's conduction-band bottom.", "At a charge of −2, it has 6 O at 2.20 to 2.33 Å, where Ti had 6 O at 1.76 to 2.35 Å. At a charge of 0, it has 6 O at 2.16 to 2.55 Å, where Ti had 6 O at 1.76 to 2.35 Å, and one O atom has moved 0.8 Å away from the defect's site, and two O have formed a bond of 1.46 Å.", "The defect's own relaxation in DD-RSH-CAM gained 0.29 eV at 0, 0.20 eV at −1 and 0.10 eV at −2.", "The following capture's numbers are only for information, and aren't settled, since one of its two states isn't counted as stable. At a charge of 0 the defect can capture an electron from the conduction-band bottom, which frees 3.11 eV. Its luminescence isn't settled, since with the atoms held the charge of −1 didn't stay on the defect, so these numbers are only for information. The atoms then move, by 6.7 amu^½ Å in mass-weighted distance, and give 3.36 eV to phonons, which is more than that, so it gives off no light. Of that relaxation, 0.17 eV is the correction for the cell's size, mostly for the ions' polarisation beyond it. The motion and its forces are only those within the cell. By the forces that set off that motion, the phonons' mean energy is 10 meV, and so the Huang–Rhys factor is 322. The two states' parabolas cross 0.00 eV up, which is the classical barrier to capture without light. Any error in DD-RSH-CAM's gap passes into these energies. This capture is at the level (0/−1), 1.21 eV above the valence-band top and 3.11 eV below the conduction-band bottom. That isn't among the levels above, since the state at a charge of −1 misses being stable by 0.10 eV where it comes nearest. In that state, with one unpaired electron and 72% of the atoms' spin on one O, it has 6 O at 2.20 to 2.33 Å, where Ti had 6 O at 1.76 to 2.35 Å.", "At a charge of 0, some of the holes are in a bond between the host's own O atoms. In DD-RSH-CAM the lowest such bond that we found in the perfect crystal, calculated likewise, has its own level (+2/0) 1.06 eV above the valence-band top. The defect's state in DD-RSH-CAM lies only 0.11 eV lower than it would with such holes in such bonds far away, so the level (0/−2) is nearly the host's own."]}, "run_times": ["HSE06 single point, with a search for lower states, in our DFT code, 2 runs (60 atoms): 219 to 481 s each on 8 vCPUs (AMD EPYC, Intel Xeon).", "HSE06 relaxation, with a search for lower states, in our DFT code, 4 runs (60 atoms): 163 to 1,741 s each on 8 vCPUs (AMD EPYC, Intel Xeon).", "HSE06 band edges of the host in our DFT code (5 atoms): 8 s on 16 vCPUs (AMD EPYC).", "HSE06 relaxation of the host's own cell in our DFT code (5 atoms): 14 s on 8 vCPUs (AMD EPYC).", "HSE06 band edges of the host in our DFT code (5 atoms): 40 s on 8 vCPUs (Intel Xeon).", "DD-RSH-CAM single point, with a search for lower states, in our DFT code, 2 runs (60 atoms): 339 to 794 s each on 8 vCPUs (AMD EPYC).", "DD-RSH-CAM relaxation, with a search for lower states, in our DFT code, 5 runs (60 atoms): 299 to 1,468 s each on 8 vCPUs (AMD EPYC, Intel Xeon).", "DD-RSH-CAM band edges of the host in our DFT code (5 atoms): 9 s on 16 vCPUs (AMD EPYC).", "DD-RSH-CAM relaxation of the host's own cell in our DFT code (5 atoms): 21 s on 8 vCPUs (AMD EPYC).", "DD-RSH-CAM band edges of the host in our DFT code (5 atoms): 21 s on 8 vCPUs (AMD EPYC).", "HSE06 single point of a reference in our DFT code, 2 runs (2 atoms): 36 to 37 s each on 8 vCPUs (AMD EPYC).", "r²SCAN single point, with a search for lower states, in our DFT code, 3 runs (60 atoms): 29 to 68 s each on 8 vCPUs (AMD EPYC).", "r²SCAN single point of a reference in our DFT code, 2 runs (2 atoms): 3 to 6 s each on 8 vCPUs (AMD EPYC)."]}